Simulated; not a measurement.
{"formula": "HfO2", "crystal": "monoclinic HfO2", "space_group": "P2_1/c", "property": "how much a point defect lowers the lattice thermal conductivity", "of": {"defect": "Fe on Hf's site", "site": "4e (0.2237, 0.0417, 0.2922)", "charge": -2, "unpaired_electrons": 4, "guest's_distance_from_that_site_in_r²SCAN_Å": 0.07, "masses_amu": {"Fe": 55.8, "Hf": 178.5}, "1e20_per_cm3_as_percent_of_the_atoms": 0.11}, "series": ["Defects on Hf's site in monoclinic HfO2, at a charge of −2, as scatterers of heat", "Fe on Hf's site in monoclinic HfO2, at each charge, as a scatterer of heat", "Fe on Hf's site in different crystals, at a charge of −2, as a scatterer of heat"], "method": {"programs": "VASP 6.6.1 for the forces, phono3py 4.13 for three-phonon scattering and the Boltzmann equation, FourPhonon 1.3 for four-phonon scattering, and our own scripts for the sum over the three lowest branches, isotope scattering (by Tamura's formula), relaxations, force constants and T-matrix", "steps": ["The defect's spin and starting structure were taken from a separate search of ours in VASP, among several structures. By that search's energies in r²SCAN, set against HSE06's band edges, this is its stable charge for Fermi levels from 3.69 to 5.63 eV above the valence-band top, in a gap of 5.68 eV.", "It was relaxed in r²SCAN in supercells of 72 and 144 sites, and from r²SCAN's structure in HSE06 and in PBEsol in 72, each at that method's own lattice constants, in a uniform background charge, with its spin held. Its distances and stretching constants are given for the large supercell in r²SCAN, and for the small one in the other two.", "In each of those, force constants were calculated for the guest and its first neighbours, and for any far-moved or spin-bearing atoms and their neighbours, by moves of ±0.02 Å, with symmetry used for equivalent atoms. In r²SCAN's small supercell that was done for the nearest 14 atoms, out to about the second neighbours, and every method takes the outer ones' part from there. HSE06 and PBEsol take the change from the small supercell to the large one from r²SCAN. Further out, to about 9 Å, the change in the force constants comes from the defect's strain and the pure crystal's third-order constants.", "Each phonon's rate of scattering is the T-matrix's, which holds to all orders for one defect in an endless crystal (after Mingo and others, 2010). It's averaged over the defect's orientations, multiplied by the concentration, and added to the phonon's other rates. A rate that is given for a frequency is a weighted mean over the phonons within about 12% of it, each scaled to it as the fourth power (or within about 20% and as the square, for the pure crystal's). So near a sharp resonance it can be far from the rate at that very frequency. Mass and bonds interfere, so their separate parts don't add up to the whole. A resonance here is a frequency at which one scattering channel's phase shift rises through an odd multiple of π/2, where that channel scatters as strongly as it can. It may be sharp or very broad, and is counted only if the shift goes on by at least 0.1π before it falls back. The shifts are found with the crystal's spectrum smoothed over about 0.2% of its highest frequency, so a resonance that needs a sharper feature of that spectrum, such as a flat band's edge, isn't counted. In 200 tests on coarser grids of frequencies and wavevectors, 96% gave the same result within 3%. In the others the lowest resonance moved by up to 60%, or was found on only one grid.", "The pure crystal was relaxed in each method, at 0 K and with no thermal expansion. HSE06's was relaxed in r²SCAN with the hybrid's change in the forces and stress added, as found in a supercell of 72 atoms.", "Its harmonic force constants come from moving each atom by ±0.02 Å, in r²SCAN in a supercell of 144 atoms. HSE06's and PBEsol's are those, plus the method's own difference from r²SCAN in 72 atoms. Each supercell has one k-point, away from Γ, and a cutoff of 420 eV. The dipoles' long-range part has VASP's Born charges in PBEsol, and the electronic permittivity in r²SCAN from our DFT code. It's multiplied by 1.03 in HSE06 and 0.92 in PBEsol, as fitted to their distant force constants.", "Its third- and fourth-order constants were fitted to the forces in small, randomly shaken supercells, in r²SCAN and in PBEsol. HSE06 has no fit of its own. It takes r²SCAN's, with the third order multiplied by 1.02, the ratio of the two methods' cubic forces in one shaken supercell.", "The conductivity is the lattice's alone, with three-phonon, four-phonon and natural isotope scattering, and is a mean over directions unless one is named. Relaxation times were summed over a mesh of 2,197 wavevectors, except in the three lowest branches, which our own script summed over 6,000 distinct ones that crowd towards Γ. There the three- and four-phonon rates are interpolated, with the three-phonon ones near Γ calculated on meshes two and four times as fine. For longer waves than were calculated, both are taken to fall as the square of the frequency. What the full solution of the Boltzmann equation adds to the relaxation times' result was taken from a mesh of 125 wavevectors, and the tunnelling between branches was added."], "known_error": "This method missed our pass mark against measurements at 300 K. For 11 impurities that give few free carriers, r²SCAN's added thermal resistivity is typically off by a factor of 1.6, either way, where the mark was 1.5. The worst three are off by 2.5 to 3, and the conductivity itself typically by 22%. Of 21 pairs of their samples that differ clearly, 15 are in the right order. A twelfth impurity gave no result. No oxide is in that check. It's much worse for dopants that give free carriers. For five in Si, 3C-SiC and GaN, the measured added resistivity is typically four times r²SCAN's, and can be far more, probably because the carriers' own scattering is left out. So these values aren't those of a crystal with that many free carriers. The change in the force constants is cut off beyond the nearest atoms, in every method alike. Against r²SCAN's own forces for a frozen sound wave, on ten dopants, that put the bonds' part of the scattering off by about 10% in the middle of the acoustic band, and by a typical factor of 1.5 (2.7 at worst) at the lowest frequencies tested, either way. Against published calculations of 12 defects, r²SCAN's added resistivity is within 40% for nine. For three shallow dopants it's about two to four times smaller than theirs, which we haven't explained."}, "results": {"r²SCAN": {"mean_conductivity_at_300_K_without_free_carriers_W_per_m_K": {"pure": 13.1, "1e17 per cm³": 13.1, "1e18 per cm³": 13.1, "1e19 per cm³": 12.8, "1e20 per cm³": 11.2, "1e21 per cm³": 6.47}, "defects_per_cm3_that_lower_it_by": {"a tenth": 6.6e+19, "half": 9.7e+20}, "with_1e20_defects_per_cm3": {"fall_at_300_K_percent": 14, "added_thermal_resistivity_at_300_K_m_K_per_kW": 12, "conductivity_at_300_K_with_part_of_the_scattering_W_per_m_K": {"the change of mass alone": 12.4, "the change of the bonds alone": 10.3}, "other_conductivities_W_per_m_K": {"along a, at 300 K": {"pure": 13.1, "with_defects": 11.2}, "along b, at 300 K": {"pure": 14.9, "with_defects": 12.8}, "across a and b, at 300 K": {"pure": 11.2, "with_defects": 9.77}, "at 200 K": {"pure": 21.7, "with_defects": 16.8}, "at 400 K": {"pure": 9.51, "with_defects": 8.57}, "at 600 K": {"pure": 6.32, "with_defects": 5.94}, "with boundaries that limit free paths to 20 nm, at 300 K": {"pure": 5.41, "with_defects": 4.84}, "with boundaries that limit free paths to 100 nm, at 300 K": {"pure": 8.42, "with_defects": 7.22}, "with boundaries that limit free paths to 1000 nm, at 300 K": {"pure": 11.4, "with_defects": 9.64}}, "below_which_half_of_the_heat_is_carried_by_relaxation_times_at_300_K": {"frequency_THz": {"pure": 2.3}, "free_path_nm": {"pure": 41}}, "mean_scattering_rates_of_phonons_at_300_K_per_ns": {"1.5 THz": {"by_the_defects": 4.1, "by_their_mass_alone": 0.5, "by_their_bonds_alone": 5.3, "in_the_pure_crystal": 40}, "2 THz": {"by_the_defects": 14, "by_their_mass_alone": 1.6, "by_their_bonds_alone": 51, "in_the_pure_crystal": 61}, "3 THz": {"by_the_defects": 47, "by_their_mass_alone": 9.9, "by_their_bonds_alone": 83, "in_the_pure_crystal": 120}, "4 THz": {"by_the_defects": 58, "by_their_mass_alone": 34, "by_their_bonds_alone": 65, "in_the_pure_crystal": 180}, "6 THz": {"by_the_defects": 54, "by_their_mass_alone": 48, "by_their_bonds_alone": 84, "in_the_pure_crystal": 330}, "8 THz": {"by_the_defects": 90, "by_their_mass_alone": 32, "by_their_bonds_alone": 86, "in_the_pure_crystal": 670}}}, "lowest_resonance": {"frequency_THz": 7.4}, "the_guest's_neighbours": [{"to": "1 O", "distance_Å": 2.02, "stretching_constant_eV_per_Å2": 3.5}, {"to": "1 O", "distance_Å": 2.06, "stretching_constant_eV_per_Å2": 2.7}, {"to": "1 O", "distance_Å": 2.21, "stretching_constant_eV_per_Å2": 0.9}, {"to": "1 O", "distance_Å": 2.21, "stretching_constant_eV_per_Å2": 0.5}, {"to": "1 O", "distance_Å": 2.3, "stretching_constant_eV_per_Å2": -0.4}, {"to": "1 O", "distance_Å": 2.3, "stretching_constant_eV_per_Å2": -0.3}, {"to": "1 O", "distance_Å": 2.42, "stretching_constant_eV_per_Å2": -0.9}], "Hf's_neighbours_in_the_pure_crystal": [{"to": "1 O", "distance_Å": 2.03, "stretching_constant_eV_per_Å2": 7.6}, {"to": "1 O", "distance_Å": 2.04, "stretching_constant_eV_per_Å2": 6.7}, {"to": "2 O", "distance_Å": 2.13, "stretching_constant_eV_per_Å2": 4.0}, {"to": "1 O", "distance_Å": 2.15, "stretching_constant_eV_per_Å2": 3.6}, {"to": "1 O", "distance_Å": 2.22, "stretching_constant_eV_per_Å2": 0.2}, {"to": "1 O", "distance_Å": 2.24, "stretching_constant_eV_per_Å2": 1.1}], "principal_stiffnesses_against_moving_that_atom_alone_eV_per_Å2": {"Fe": [6.3, 9.4, 9.7], "Hf in the pure crystal": [23.6, 24.7, 25.1]}}, "HSE06": {"no_result": "The electrons didn't reach self-consistency in HSE06 by any of the solvers that were tried. "}, "PBEsol": {"no_result": "Relaxed in PBEsol, in the small supercell, its highest filled level lies only 0.08 eV below the lowest empty one of that spin. Its vibrations would then mix those levels, which force constants don't describe."}}, "agreement": "Fewer than two methods gave a result, so there's nothing to compare.", "structure": {"host": {"cell_in_Å": {"r²SCAN": {"a": 5.09, "b": 5.158, "c": 5.266, "β": 99.473}, "HSE06": {"a": 5.091, "b": 5.147, "c": 5.263, "β": 99.523}, "PBEsol": {"a": 5.075, "b": 5.156, "c": 5.243, "β": 99.625}}, "sites_in_r²SCAN": [["Hf", "4e", 0.2237, 0.0417, 0.2922], ["O", "4e", 0.0523, 0.7422, 0.5209], ["O", "4e", 0.4295, 0.1655, 0.6568]], "starting_structure": "a measured one from the Crystallography Open Database"}, "the_guest's_place_in_r²SCAN_as_fractions_of_the_cell": [0.236, 0.034, 0.294], "nearby_atoms_in_r²SCAN_in_Å_from_the_guest_with_x_along_a_and_y_in_the_plane_of_a_and_b": [["Fe", 0.0, 0.0, 0.0], ["O", 1.7, -1.07, 0.27], ["O", 1.07, 1.61, -0.71], ["O", 0.69, 0.7, 1.98], ["O", -0.72, -1.47, -1.48], ["O", -1.18, -1.57, 1.2], ["O", -1.69, 1.18, 1.01], ["O", -1.29, 1.14, -1.71], ["Hf", 2.34, -0.39, 2.12], ["Hf", 0.36, 2.15, -2.56], ["Hf", -2.23, -2.5, -0.45], ["Hf", -0.49, 2.16, 2.56], ["Hf", -2.65, -0.38, 2.12], ["Hf", -2.22, 2.56, -0.44]]}, "notes": {"on all the methods": ["These values are for this defect alone, spread at random, with no clusters or precipitates. The higher concentrations may be far more than the crystal can dissolve.", "A charged defect comes with free carriers or with other defects that balance its charge, and their own scattering is left out, as is any heat that carriers conduct. For a shallow dopant, the free carriers can scatter more than the dopant does.", "The charge's pull on the ions is included only within the supercell. In 16 tests in r²SCAN, carrying it on to 11 Å by Coulomb's law typically raised the added resistivity by about 10% (from −4 to +21%), so it's probably a little low here, unless other charges screen that pull. The rates at the lowest frequencies typically rose by half, and at most nearly threefold, while some others fell. In 56 more tests it moved the lowest resonance by over 10% in about a tenth, and at most by a factor of two.", "Scattering by the defect's spin, or by its hopping between equivalent distortions, is left out.", "Spin–orbit coupling is left out.", "In r²SCAN, the added resistivity at 1e20 per cm³ changes by 0.76% without the finest mesh of wavevectors, by relaxation times, and by 1.1% if the second neighbours' own force constants come from the strain alone.", "One of the pure crystal's shear moduli can be found from its long waves in two ways, which elasticity requires to agree. As speeds of sound, they differ by 9% in r²SCAN, probably from errors in the supercell's most distant force constants. ", "The fit of r²SCAN's third-order constants leaves 9.4% of the cubic forces unexplained, against 3 to 6% in most of our crystals, so the pure crystal's scattering is less sure.", "The pure crystal's own force constants and scattering rates were calculated once beforehand, in 731 core-hours, which the runs below leave out.", "VASP prints its BRMIX warning once in a charged cell's first, rough run, since that starts from neutral atoms' density. That one is harmless."]}, "run_times": ["r²SCAN relaxation in VASP, 2 runs (72 atoms): 1,564 to 1,837 s each on 16 vCPUs (AMD EPYC).", "r²SCAN force constants in VASP, 7 runs (72 atoms): 4,597 to 6,545 s each on 16 vCPUs (AMD EPYC, Intel Xeon).", "the change in the force constants, and the supercell's stability, 2 runs: 2 to 3 s each on 4 vCPUs (AMD EPYC, Intel Xeon).", "r²SCAN relaxation in VASP, 5 runs (144 atoms): 2,183 to 7,348 s each on 32 vCPUs (AMD EPYC, Intel Xeon).", "r²SCAN force constants in VASP, 8 runs (144 atoms): 3,372 to 8,884 s each on 32 vCPUs (AMD EPYC, Intel Xeon).", "the T-matrix, and the Boltzmann equation in phono3py: 142 s on 16 vCPUs (AMD EPYC).", "the scattering's phase shifts, for any resonances: 71 s on 16 vCPUs (Intel Xeon).", "a relaxation in VASP, with no result: 17,251 s on 32 vCPUs (Intel Xeon).", "PBEsol relaxation in VASP (72 atoms): 711 s on 16 vCPUs (AMD EPYC)."]}